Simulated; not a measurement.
{"formula": "MnAu14Zn", "space_group": "Amm2", "property": "orbital make-up of the electronic states", "method": {"name": "r²SCAN, with Löwdin's projections of the states", "program": "our DFT code", "known_error": "In our tests on 61 crystals, our DFT code and VASP agreed within 0.05 eV on a centre and 1 point on a share nine times in ten, but another choice of orbitals often changes a share by 10 to 60% of itself, and typically moves a centre by 0.1 eV, or by 0.3 for an early metal's d and 0.7 for a metal's p."}, "notes": ["Our DFT code projects the states on free atoms' orbitals, made orthogonal by Löwdin's method, and our own script averages over energy, so counts and shares are approximate.", "A shell's centre is the mean energy of the middle 80% of its filled states, over all its element's atoms, and its marks are the means around their 10% and 90% points. Its count includes its share of the bonds, so a formally empty shell has one too.", "In our tests against measurement (in arXiv:1505.05245 and arXiv:2007.11150), r²SCAN put the d states of Zn and Cd 1.6 to 3.2 eV too high.", "Energies are from the Fermi level, and states are counted down to −12 eV, or −17 for Zn 3d. A shell may have gaps between its marks, so its centre is a mean and needn't be a level. Weight in a distant band can pull a mark far out, and the centre too.", "Densities of states are of both spins, and are converged to about 5%, except beside narrow peaks and in dips. Those at the Fermi level are averaged over about 0.1 eV, so beside a steep edge they take in its tail.", "These states are calculated without spin–orbit coupling, which would split Au 5d.", "The remaining notes are on the crystal's structure and ground state.", "r²SCAN can give a metal moments that are too large, or that the real one lacks, and can choose the wrong order."], "caution": "Some of these results are doubtful; see the notes after them.", "values": {"filled_shells": {"Mn 3d": {"electrons_per_atom": 5.4, "centre_eV": -3.71, "lower_mark_eV": -5.7, "upper_mark_eV": -2.2}, "Au 5d": {"electrons_per_atom": 9.8, "centre_eV": -4.43, "lower_mark_eV": -6.5, "upper_mark_eV": -2.4}, "Zn 3d": {"electrons_per_atom": 10.0, "centre_eV": -7.74, "lower_mark_eV": -7.9, "upper_mark_eV": -6.8}}, "states_at_the_fermi_level_per_eV_per_atom": 0.31, "mean_states_per_eV_per_atom_in_ranges_from_the_fermi_level": {"−1.5 to 0 eV": 0.29, "−0.3 to 0 eV": 0.31, "0 to 0.3 eV": 0.31, "0 to 1.5 eV": 0.33}, "shares_at_the_fermi_level_percent": {"Au 5d": 25, "Mn 3d": 7, "the rest": 68}, "states_at_the_fermi_level_per_eV_per_atom_of_its_element": {"Mn 3d": 0.33, "Au 5d": 0.087, "Zn 3d": 0.006}}, "structure": {"cell": {"a": 9.425, "b": 5.928, "c": 9.877}, "sites": [["Mn", "2a", 0, 0, 0], ["Au", "2b", 0.5, 0, 0.154], ["Au", "2b", 0.5, 0, 0.6545], ["Au", "4c", 0.247, 0, 0.3271], ["Au", "4c", 0.2479, 0, 0.8287], ["Au", "4d", 0, 0.2502, 0.2529], ["Au", "4e", 0.5, 0.2492, 0.4065], ["Au", "8f", 0.2376, 0.2487, 0.5744], ["Zn", "2a", 0, 0, 0.5]], "relaxed_in": "r²SCAN", "starting_structure": "a calculated one from the Alexandria database"}, "ground_state": {"method": "r²SCAN", "program": "our DFT code", "energy_above_hull_meV_per_atom": 35, "magnetic_order": "antiferromagnetic"}, "notes_on_the_results": {"notes": ["Within 1.5 eV of the Fermi level the density of states, per eV and atom and averaged over about 0.1 eV, is highest (0.39) at +1.45 eV. Within 1.5 eV of the Fermi level it is lowest (0.27) at −0.60 eV.", "The rest of the states lies in shells that aren't named, such as most elements' outer s, or in no orbital, as between the atoms. At the Fermi level it is so large that the named shells are a poor description. Most metals' empty p shells aren't projected on, so their neighbours' counts and shares take in part of that weight."]}, "run_times": {"this_property": ["Our DFT code, r²SCAN single point with density of states (32 atoms, 96 k-points, 539-point k-mesh for the density of states, spin-polarised): 24 min on 16 vCPUs (Intel Xeon)."]}}